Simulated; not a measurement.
{"property": "adsorption energy", "adsorbate": "GeF4", "adsorbate_name": "germanium tetrafluoride", "adsorbate_formula": "F4Ge", "surface": "α-cristobalite SiO₂(101) with 4.9 single silanols per nm²", "series": ["Adsorption of compounds of Ge on α-cristobalite SiO₂(101) with 4.9 single silanols per nm², changing the ligands", "Adsorption of the compounds MF4 on α-cristobalite SiO₂(101) with 4.9 single silanols per nm², changing the central atom M", "Adsorption of GeF4 on the metals, nitrides and oxides that meet in selective deposition, changing the surface"], "definition": "The energy of the slab with one adsorbate, less those of the relaxed clean slab and the free adsorbate, so that a negative one means binding. It has no zero-point, thermal or spin–orbit term.", "method": "Plane-wave PAW DFT, with a dipole correction and Gaussian smearing of 0.01 eV, extrapolated to none. r²SCAN+rVV10 relaxed the slabs at a cutoff of 570 eV with the Γ point. rev-vdW-DF2, RPBE-D3, HSE06-D3 and ωB97M-V are self-consistent single points on those structures, at 510 eV (570 for ωB97M-V). D3 is the dftd3 library's, with zero damping for RPBE and Becke–Johnson damping for HSE06. The free adsorbate is in a box, at Γ. The DFT code's cutoffs are the middle of a smooth edge, and its single points have its search for lower electronic states. The slab's runs have no spin, and that with the adsorbate was tested for a magnetic state.", "slab": "The slab was cut from the bulk crystal, with two sheets of tetrahedra. Its lowest layers are held at the bulk's places, and their cut bonds are capped with H. Its top was annealed with the learned potential PET-MAD-S 1.6, and r²SCAN+rVV10 then chose among several forms. Its cell has 64 O, 32 Si and 16 H, and one adsorbate on one side, which is 0.61 per nm².", "search": "The learned potential PET-MAD with D3 and another learned potential proposed poses from 208 starts and 48 further moves. DFT took a few steps in 11 trials, and went on to relax 6. The search was for the whole molecule, and didn't look for its reactions, whose products may lie much lower. One of DFT's starts was a structure from a separate study on the same slab. Whichever whole structure was lowest was relaxed further, with a tolerance of 0.005 eV/Å. Starts were put in contact, so a barrier may lie between the gas and a structure here.", "known_errors": "Against 14 measured energies of small molecules on hydroxylated silica, r²SCAN+rVV10 failed our check. It missed them by 0.51 eV on average (95% of their mean), mostly binding too strongly, and changes between like cases by 0.30 eV (326%). The other methods' errors in the energies were 83% in rev-vdW-DF2, 78% in RPBE-D3, 101% in HSE06-D3 and 93% in ωB97M-V. All but one of those cases set a powder against the best site of a small patch of glass, which has deep hollows and strained Si. They leave out additions across a Si–O bond, by a rule made after the first results. On quartz, the one crystal, r²SCAN+rVV10's error was 5%. None of those adsorbates had F or Ge. In 76 adsorptions of molecules on silicon and, less often, its oxide and nitride, mostly weak ones, the mean differences from our values corrected to CCSD(T) were 8% (0.05 eV) for r²SCAN+rVV10, 10% for rev-vdW-DF2, 12% for ωB97M-V, 15% for RPBE-D3 and 17% for HSE06-D3. In 70 random cases, two searches that were at least as thorough as this one differed by over 0.05 eV in five (by up to 1.2 eV, or about 50%), and in a sixth only one of them found a minimum with the molecule whole. So a lower structure is missed in a few per cent or more. In 25 cases, 1.3 to 2 times the area moved the energy by 0.02 eV on average (1%), and 0.19 at most. In 27 cases on nine crystalline faces, a slab half as thick again moved it by 0.01 eV on average (1%) and 0.08 at most, but on rutile TiO₂(110) the thickness moved it by up to 0.3 eV (12%).", "adsorption_energy_eV": {"r²SCAN+rVV10": -0.71, "rev-vdW-DF2": -0.43, "HSE06-D3": -0.53, "ωB97M-V": -0.6}, "lower_product_from_another_start": {"about": "So in r²SCAN+rVV10 the whole adsorbate is at best metastable. The barrier to this wasn't calculated and may be high, and other products may lie lower.", "binding": "It is split into F3GeHO (with OH from the slab, with no bond to the surface) and F (bonded to the surface's Si). Within the adsorbate 1 Ge–F bond opened. Within the slab 1 Si–O bond opened.", "energy_from_the_same_zero_eV": {"r²SCAN+rVV10": -0.93, "rev-vdW-DF2": -0.82, "RPBE-D3": -0.72, "HSE06-D3": -0.92, "ωB97M-V": -0.88}}, "in_r²SCAN+rVV10": {"geometry": {"about": "A bond here is a distance within 0.4 Å of the sum of two covalent radii, or 0.3 Å with H.", "binding": "Its Ge is bonded to 1 O of the surface. It accepts 2 hydrogen bonds.", "bonds_to_the_surface": {"adsorbate Ge (which had bonds to 4 F) to surface O (which had bonds to 1 H and 1 Si)": {"ang": [2.08], "bond_index_ICOBI": [0.34]}}, "hydrogen_bonds_ang": [{"surface O–H···F": 1.89}, {"surface O–H···F": 2.14}], "height_of_its_lowest_F_over_the_outermost_O_ang": 0.84, "its_most_changed_bonds_free_and_adsorbed_ang": {"Ge–F": [[1.688, 1.741], [1.687, 1.737], [1.687, 1.729], [1.688, 1.7]]}, "largest_move_in_the_slab_but_for_H_ang": {"O": 0.35}, "shortest_distance_to_its_periodic_images_ang": 9.55}, "parts_of_the_energy_eV": {"straining_the_slab": 0.41, "straining_the_adsorbate": 1.05, "joining_the_two_in_those_shapes": -2.17}, "rVV10's_term_within_the_whole_eV": -0.22, "bader_charges_e": {"net_on_the_adsorbate's_atoms": -0.13, "at_its_closest_bonds_before_and_after": {"adsorbate Ge (which had bonds to 4 F)": [2.73, 2.74], "surface O (which had bonds to 1 H and 1 Si)": [-1.45, -1.42]}}, "dipole_of_the_free_adsorbate_debye": 0.0, "shift_of_the_vacuum_level_on_adsorption_eV": 0.58, "vibrations": {"about": "Harmonic and unscaled. The slab is fixed but for atoms bonded to the adsorbate (unless 6.5 or more times as heavy as their partner), so some modes are partly the slab's. The zero-point change is with all of it fixed. The adsorbed list has only modes with over 12% of their kinetic energy on the adsorbate, so it may lack the Ge–O stretching against the surface, in which mostly the slab's lighter atom moves. Modes against the surface are rough, and those under 100 cm⁻¹ aren't listed.", "free_per_cm": [789, 787, 787, 720, 262, 261, 261, 195, 195], "adsorbed_per_cm": [747, 707, 704, 680, 600, 331, 315, 296, 272, 262, 195, 177, 133, 110], "change_of_zero_point_energy_on_adsorption_eV": 0.03}, "other_relaxed_structures": [{"binding": "Its Ge is bonded to 1 O of the surface. It accepts 2 hydrogen bonds.", "closest_bonds": ["adsorbate Ge (which had bonds to 4 F) to surface O (which had bonds to 1 H and 1 Si), 2.14 Å"], "energy_from_the_same_zero_eV": -0.64}, {"binding": "Its Ge is near enough to the surface's O for a long or partial bond.", "closest_bonds": ["adsorbate Ge (which had bonds to 4 F) to surface O (which had bonds to 1 H and 1 Si), 2.28 Å"], "energy_from_the_same_zero_eV": -0.47}], "structure": {"about": "In Å, from the slab's nearest atom, with z along the outward normal.", "cell_ang": [[12.857, 0.0, 0.0], [-2.052, 12.692, 0.0], [0.0, 0.0, 25.0]], "adsorbate": ["Ge 1.69 -2.67 0.97", "F 0.17 -2.67 1.80", "F 1.66 -4.38 0.66", "F 2.86 -2.53 2.19", "F 1.52 -1.04 0.39"], "nearest_atoms_of_the_slab": ["H 0.00 0.00 0.00", "O 3.13 -2.79 -0.51", "H 2.76 -5.99 -0.22", "H -0.76 -3.19 -0.08", "H 3.38 -3.73 -0.56", "O -0.20 -2.93 -0.82", "O 2.14 -1.10 -2.30", "O 3.39 -5.86 -0.94", "O -0.66 0.57 -0.41", "Si 3.45 -1.96 -1.95", "O 0.42 -4.99 -2.38", "Si -0.32 1.23 -1.85", "Si -0.41 -3.62 -2.29", "Si 0.93 -1.11 -3.36", "O 4.72 -1.00 -1.81"]}}, "orbital_levels_from_the_vacuum_eV": {"about": "A thin slab's edges differ from a thick crystal's, and may be those of either face. An empty level within 1.2 eV of the vacuum is left out.", "r²SCAN+rVV10": {"clean_slab_over_the_whole_zone": {"highest_filled": -8.31, "lowest_empty": -1.59}, "free_adsorbate": {"highest_filled": -11.08, "lowest_empty": -2.79}, "with_the_adsorbate_on_the_mesh": {"highest_filled": -8.76, "lowest_empty": -2.73, "shares_of_those_on_the_adsorbate": [0.0, 0.64]}}, "HSE06": {"clean_slab_over_the_whole_zone": {"highest_filled": -9.17, "lowest_empty": -1.4}, "free_adsorbate": {"highest_filled": -12.34, "lowest_empty": -2.5}, "with_the_adsorbate_on_the_mesh": {"highest_filled": -9.68, "lowest_empty": -2.41, "shares_of_those_on_the_adsorbate": [0.0, 0.59]}}}, "runs_below": "They are those on the slab with its adsorbate, and any that ran out of memory. The references' had like inputs, and are left out with their warnings. The first steps were stopped after six on purpose, which the DFT code can call a failure.", "run_times": ["relaxations with a learned potential, and not DFT (117 atoms): 20 s on one shared H100.", "search for poses with the learned potential PET-MAD-S 1.6.0 and D3 (117 atoms): 1,417 s on 16 vCPUs (AMD EPYC).", "r²SCAN+rVV10 first steps from several poses in the DFT code, 3 runs (117 atoms): 190 to 333 s each on 8 vCPUs (AMD EPYC).", "r²SCAN+rVV10 relaxation, 6 runs (117 atoms): 41 to 283 s each on 8 vCPUs (AMD EPYC, AMD EPYC 9755).", "r²SCAN+rVV10 forces at displaced structures, for vibrations, in the DFT code (117 atoms): 1,732 s on 8 vCPUs (AMD EPYC 9755).", "r²SCAN+rVV10 single point, 4 runs (117 atoms): 147 to 254 s each on 8 vCPUs (AMD EPYC, AMD EPYC 9755).", "rev-vdW-DF2 and RPBE single points, 2 runs (117 atoms): 40 to 50 s each on 8 vCPUs (AMD EPYC, AMD EPYC 9755).", "HSE06 single point (117 atoms): 400 s on 8 vCPUs (AMD EPYC 9755).", "ωB97M-V single point (117 atoms): 1,361 s on 8 vCPUs (AMD EPYC 9755).", "HSE06 single point (117 atoms): 14 s on one H200.", "ωB97M-V single point (117 atoms): 22 s on one H200."]}